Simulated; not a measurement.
{"formula": "RbPb3Cl7", "space_group": "C2/m", "property": "Bader charges", "method": {"name": "r²SCAN+rVV10, with Bader's analysis of the density", "program": "our DFT code", "known_error": "In our tests on over 100 crystals, our DFT code's and VASP's mean charges of an element differed by 0.01 e in the median, and by about 0.3 e at most, in perchlorates, where our DFT code's match a calculation with all the electrons."}, "notes": ["A Bader charge is not an oxidation state: in a salt it's usually smaller, and in an alloy it also counts how the atoms share the space.", "Our own script averages the atoms' charges, and gives any maximum of the density on a bond between two like atoms of a non-metal or metalloid to those atoms.", "The values leave out spin–orbit coupling.", "The remaining notes are on the crystal's structure and ground state.", "Without spin–orbit coupling, the gap in r²SCAN+rVV10 of a halide of Tl or Pb is typically about 10% too narrow.", "With spin–orbit coupling a gap in r²SCAN+rVV10 is usually too narrow, so it needn't be nearer the real one than the gap without."], "structure": {"cell": {"a": 9.034, "b": 10.609, "c": 7.088, "beta": 107.45}, "sites": [["Rb", "2a", 0, 0, 0], ["Pb", "2b", 0, 0.5, 0], ["Pb", "4h", 0, 0.2698, 0.5], ["Cl", "2c", 0, 0, 0.5], ["Cl", "4i", 0.3454, 0, 0.2953], ["Cl", "8j", 0.1785, 0.2921, 0.2194]], "relaxed_in": "r²SCAN+rVV10", "starting_structure": "a calculated one from the Alexandria database"}, "values": {"mean_charges_e": {"Rb": 0.88, "Pb": 1.34, "Cl": -0.7}, "mean_basin_volumes_Å3": {"Rb": 29.8, "Pb": 23.9, "Cl": 31.8}}, "ground_state": {"method": "r²SCAN+rVV10", "program": "our DFT code", "energy_above_hull_meV_per_atom": 64, "magnetic_order": "none"}, "run_times": {"this_property": ["Our DFT code, r²SCAN+rVV10 single point with Bader charges (11 atoms, 120 k-points): 7 s on 16 vCPUs (Intel Xeon)."]}}